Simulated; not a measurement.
{"fragment": "Si2H6", "formula": "Si2H6", "covered_by": "CO*, 12 in the cell, or 9.7 a nm²", "face": "tetragonal MoSi₂(112)", "about": "Part of a network of reactions for the thermal atomic layer deposition of MoSi2 on itself. The slab was cut from the crystal at rev-vdW-DF2's lattice (a = 3.215, c = 7.867 Å), and is 8.3 Å thick, with its lowest 57% of atoms held and Si outermost. In rev-vdW-DF2 it had the lowest surface energy of 19 endings of 9 low-index faces that aren't polar, each in its smallest cell, at chemical potentials midway between those of the film's equilibria with its two neighbouring solids. In rev-vdW-DF2's tests of this slab with Cl, CO and an adatom, a finer k-mesh than the energies' moved an energy of adsorption by up to 0.02 eV (1.8%), a wider cell (where the site was the same) by 0.03 eV (2.3%), and more held layers by 0.09 eV (7.4%), where the percentages are of those energies' mean size. Its outer atoms shift off their symmetric places, in patterns that lie within 0.02 eV a cell of one another. The film is taken to be this form of the crystal, though it may grow in another, or be amorphous.", "method": "Plane-wave PAW DFT in our DFT code. rev-vdW-DF2 made the structures and vibrations, from starts that learned potentials proposed, and r²SCAN+rVV10, optB88-vdW and RPBE are single points on those structures. optB88-vdW is close kin to rev-vdW-DF2, so their agreement shows little. RPBE has no dispersion, so it binds large fragments too weakly, to the slab and to each other. A star marks what is adsorbed. Energies are electronic, with no zero-point energy unless they say so. PET-MAD ran with D3 dispersion. The slab is Mo24Si60, with its lowest 48 atoms held, in a cell of 1.24 nm² by 27.5 Å, with a dipole correction. Its k-mesh is 2×2 shifted for structures and 3×3 for energies, which are extrapolated from a Gaussian smearing of 0.2 eV. Each energy had a search for lower electronic states. rev-vdW-DF2's also tested for a magnet, and the other methods have spin only where it found one. In a bond or a structure the slab's atoms are marked (s) and the layer's (l), and z is from the slab's highest atom under the layer alone. Atoms count as bonded within 1.22 times the sum of their covalent radii plus 0.1 Å, and hollows of different stacking aren't told apart. Wavenumbers are with the slab held still, so by the reduced mass the stretch of a bond to one of its atoms is too low, by up to about half where that atom is much the lighter. The layer is held still too, so the stretch of a heavy atom's bond to one of its light atoms can be several times too low. The layer's copies are spectators, and whatever the equation names is added to them. Every structure has that same count, which stay whole on the slab but are arranged anew, and its energy is taken against the layer alone, as its own search arranged it, which needn't be the lowest way. What is added can squeeze the spectators into the rest of a small cell, which can cost more than on a wide face at this coverage. Only a metal atom that is added, bare or in a complex, may bond to spectators, and not if one of its ligands is their like. Any other bond to one counts as another species, and so as another step. Whether such a layer would form, or last at a process's temperature, isn't tested here.", "the_layer_alone_in_rev-vdW-DF2": {"copies_by_their_bonds": {"C to 2 Si": 5, "C to 1 Mo": 3, "C to 1 Mo and 1 Si": 2, "C to 2 Si; O to 1 Si": 1, "C to 1 Si": 1}, "it_rebuilds_the_face": "It moves atoms of the slab by up to about 1.7 Å."}, "known_errors": ["Against 9 binding energies of H, O and small molecules on Ru, Rh and Ir, derived from measurements, the mean absolute error was 0.33 eV (29% of the mean size) in rev-vdW-DF2, 0.49 (43%) in r²SCAN+rVV10, 0.33 (29%) in optB88-vdW and 0.29 (25%) in RPBE. In rev-vdW-DF2, all of them were too strong. RPBE's error is mostly that of NH₃ and two alkanes, which it binds too weakly or not at all. In rev-vdW-DF2, 7 differences between them of over 0.2 eV (0.61 on average) were 25% off, and 100% had the right sign. So rev-vdW-DF2 missed our pass mark (0.2 eV and 25%, with differences under 50% off and 85% right in sign). Trends between faces are barely tested. No measured case had a halogen, a precursor or a large ligand, or was on Mo or a compound.", "That check is of clean faces. Among spectators only two values were checked, water's binding among O on Ru and CO's barrier to burning among O on Rh (with 0.44 of a layer, against the measured 0.5), and the mean absolute error was 0.18 eV (20% of the mean size) in rev-vdW-DF2, 0.33 (37%) in r²SCAN+rVV10, 0.18 (21%) in optB88-vdW and 0.27 (30%) in RPBE. These are too few for a pass.", "A lower arrangement may exist. A fragment that is no step's reactant has seldom had such a start.", "Of 161 random states and tops on covered faces, a search twice as long from another seed found one lower by over 0.1 eV for 29 (18%), by 1.12 eV at most, and only a higher one for 25. It found one for 1 of the 2 that had none.", "In 14 random cases with no spin in the narrower cells, VASP's r²SCAN+rVV10 gave the saddles' heights over their two ends within 0.008 eV of this program's on average (1.0% of their mean size), and 0.04 eV at worst."], "search": "The learned potential PET-MAD relaxed 112 starts, and then 64 changes to the lowest. The starts brought the free molecule down onto the layer or into a hole in it, or took its poses from the clean face, so a lower form may lie behind a barrier. Some were set aside, as two spectators came within bonding distance (22 starts); one of the slab's atoms left its site (13 starts); it bonded to a spectator (1 start). Another learned potential relaxed the lowest again. DFT relaxed 5 of the proposed structures.", "reaction": "Si2H6(g) → Si2H6*", "its_energy_eV": {"covered": {"rev-vdW-DF2": -0.32, "r²SCAN+rVV10": -0.35, "optB88-vdW": -0.49, "RPBE": 0.37, "range": "0.86 eV, 225% of their mean size (0.17 eV without RPBE)", "signs": "differ, but only by RPBE's"}, "clean": {"rev-vdW-DF2": -0.39, "r²SCAN+rVV10": -0.38, "optB88-vdW": -0.46, "RPBE": 0.21}}, "rise_from_the_clean_face_eV": {"rev-vdW-DF2": 0.07, "r²SCAN+rVV10": 0.03, "optB88-vdW": -0.03, "RPBE": 0.16, "range": "0.19 eV, of values near zero (0.10 eV without RPBE)", "signs": "too near zero to tell"}, "in_rev-vdW-DF2": {"bonded": "it lies clear of the slab", "bonded_on_the_clean_face": "no bond to the slab", "bonds_to_the_slab_Å": "none, and the nearest contact is 3.36 Å", "own_bonds_Å": {"Si1–H2": 1.49, "Si1–H3": 1.49, "Si1–H4": 1.49, "Si1–Si5": 2.35, "Si5–H6": 1.49, "Si5–H7": 1.51, "Si5–H8": 1.5}, "bader_charge_e": 0.04, "bader_charges_e": {"Si1": 2.01, "H2": -0.64, "H3": -0.64, "H4": -0.63, "Si5": 1.88, "H6": -0.63, "H7": -0.66, "H8": -0.64}, "work_function_eV": {"the_layer_alone": 6.0, "with_it": 5.56}, "wavenumbers_cm-1": "46 52 56 80 95 141 228 385 387 419 610 614 813 889 907 914 922 931 2079 2146 2154 2159 2167 2176", "to_the_nearest_spectators_Å": ["H4–O(l) 2.97", "Si5–O(l) 3.20", "Si5–O(l) 3.44"], "structure_Å": "Si1 0.00 0.00 4.11; H2 0.29 -0.32 5.54; H3 -0.10 1.48 3.96; H4 1.12 -0.51 3.26; Si5 -2.04 -1.03 3.55; H6 -1.98 -2.50 3.81; H7 -2.40 -0.85 2.10; H8 -3.16 -0.45 4.35; O(l) 3.00 -2.06 1.57; O(l) -0.06 -2.53 1.53; O(l) -2.42 2.17 2.35"}, "notes_on_the_results": {"doubts": ["Si2H6*, with the layer, moves an atom of the slab by about 1.71 Å, so it doesn't simply lie on the face as that was cut."]}, "run_times": ["a search for a fragment's layers with the learned potential PET-MAD (128 atoms): 5,764 s on 16 vCPUs (AMD EPYC).", "anneals by molecular dynamics, and relaxations with a learned potential, and not DFT (108 atoms): 107 s on one shared H100.", "relaxations with a learned potential, and not DFT, 2 runs (108 to 116 atoms): 2 to 3 s each on one shared H100.", "rev-vdW-DF2 relaxation of a slab in our DFT code, 9 runs (108 to 116 atoms): 135 to 665 s each on 16 vCPUs (AMD EPYC, Intel Xeon).", "rev-vdW-DF2 single point on a slab in our DFT code, with a search for lower electronic states, 4 runs (108 to 116 atoms): 24 to 604 s each on 16 vCPUs (AMD EPYC, Intel Xeon).", "a search for a fragment's poses with the learned potential PET-MAD (92 atoms): 175 s on 16 vCPUs (AMD EPYC).", "a search for a fragment's poses among spectators with the learned potential PET-MAD (116 atoms): 906 s on 16 vCPUs (Intel Xeon).", "r²SCAN+rVV10 single point on a slab in our DFT code, with a search for lower electronic states, 2 runs (108 to 116 atoms): 128 to 229 s each on 16 vCPUs (AMD EPYC, Intel Xeon).", "optB88-vdW single point on a slab in our DFT code, with a search for lower electronic states, 2 runs (108 to 116 atoms): 71 to 88 s each on 16 vCPUs (Intel Xeon).", "RPBE single point on a slab in our DFT code, with a search for lower electronic states, 2 runs (108 to 116 atoms): 42 to 45 s each on 16 vCPUs (AMD EPYC).", "rev-vdW-DF2 force constants of an adsorbate by finite differences in our DFT code, 2 runs (116 atoms): 287 to 293 s each on 16 vCPUs (AMD EPYC)."]}